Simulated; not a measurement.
{"formula": "Bi2W2O9", "space_group": "Pbcn", "property": "point defect", "of": {"defect": "Co on W's site"}, "method": {"name": "DD-RSH-CAM supercell at one k-point, with the atoms held where r²SCAN left them after a search in PBEsol, and corrected for its size", "program": "VASP 6.6.1, with our DFT code for the band gap and the permittivities, and pydefect 0.10.1 for the correction", "known_error": "Only four levels of V to Ni in semiconductors were checked, which were 0.5 eV from measured ones on average and up to 1.2."}, "notes": ["Charges from +3 to −4 were calculated, in a supercell of 208 atoms whose images lie 10.9 Å apart. There, at one mean-value k-point, away from Γ, VASP relaxed 48 defect structures with PBEsol, and then, with r²SCAN, the best at each charge that the defect held. A relaxation stops, often at its first step in the second functional, once it is predicted to gain under 4 meV more in the first or 8 meV in the second, and that gain is counted. One that runs out of steps may have up to 50 meV left. The size correction (after Kumagai and Oba) uses a static permittivity of 31 to 56 by axis."], "caution": "Some of these results are doubtful; see the notes after them.", "structure": {"cell": {"a": 23.836, "b": 5.436, "c": 5.458}, "sites": [["Bi", "8d", 0.1963, 0.2282, 0.1342], ["W", "8d", 0.0764, 0.2543, 0.6666], ["O", "4c", 0, 0.6911, 0.25], ["O", "8d", 0.0655, 0.0424, 0.4254], ["O", "8d", 0.0879, 0.4694, 0.9937], ["O", "8d", 0.1515, 0.1809, 0.7268], ["O", "8d", 0.2498, 0.012, 0.4141]], "relaxed_in": "r²SCAN", "starting_structure": "a measured one from the Crystallography Open Database"}, "values": {"stable_charges": null, "transition_levels": null}, "ground_state": {"method": "r²SCAN", "program": "our DFT code", "energy_above_hull_meV_per_atom": 0, "magnetic_order": "none"}, "notes_on_the_results": {"notes": ["VASP then ran DD-RSH-CAM on seven of the defect's structures and on the perfect cell, with the atoms held. Those are the states that were stable in r²SCAN or might become so, with any other spin that lay lowest in PBEsol but that neither of the two could hold, and the hybrid hasn't tested any other charge. The valence-band top is the perfect cell's highest level, moved by r²SCAN's step from its k-point to the true top, and the gap of 4.2 eV is DD-RSH-CAM's by our DFT code. These values leave out spin–orbit coupling, which narrows the ground state's gap by 0.09 eV. DD-RSH-CAM's share of exact exchange falls from 100% at short range to 18% at long range, which is the inverse of the crystal's electronic permittivity, and is half way between at 0.4 Å. Where a band edge is made of d levels whose shell isn't full, DD-RSH-CAM's gap can be far too wide: by 1 to 3 eV in the monoxides from MnO to NiO (Liu et al., 2020, J. Phys.: Condens. Matter 32, 015502). In our tests it is 0.7 eV too wide in TiO₂, whose shell is empty, and in LiCoO₂, whose cobalt has no moment, it is 6.5 eV where HSE06 gives 4.2.", "Its levels in DD-RSH-CAM aren't settled, since not every run finished soundly.", "Counting from the valence-band top, the study from r²SCAN's energies, in HSE06's gap of 3.6 eV, has (+2/+1) at 1.05 eV; (+1/−2) at 1.17 eV; (−2/−3) at 1.62 eV; (−3/−4) at 2.36 eV. That puts (+2/+1) 2.51 eV, (+1/−2) 2.40 eV, (−2/−3) 1.94 eV and (−3/−4) 1.21 eV below HSE06's conduction-band bottom.", "These further numbers aren't settled. By DD-RSH-CAM's own states, at +2, +1, 0, −2, −3 and −4, (+2/+1) lies 0.88 eV above the valence-band top, (+1/−3) lies 1.63 eV above the valence-band top and (−3/−4) lies 1.69 eV below the conduction-band bottom.", "The remaining notes are on the crystal's structure and ground state.", "The crystal's relaxation began in space group Pna2_1 with 52 atoms in the primitive cell, and ended within 0.03 Å of the higher symmetry of space group Pbcn.", "Without spin–orbit coupling, a wide gap in r²SCAN of an oxide of Bi is typically within about 10% of the measured edge of absorption."]}, "run_times": {"this_property": ["Our DFT code, r²SCAN DFPT permittivity and Born charges with their ground state (52 atoms, 24 k-points, further k-points of its own for the field's response): 2.2 min on 16 vCPUs (AMD EPYC).", "Our DFT code, RPA@r²SCAN dielectric matrix at one q-point with its ground state (52 atoms, 2 k-points, 2,950 empty bands, 100 eV screening cutoff): 4.1 min on 16 vCPUs (AMD EPYC).", "Our DFT code, DD-RSH-CAM single point (52 atoms, 18 k-points): 6.0 min on 32 vCPUs (AMD EPYC).", "Our DFT code, DD-RSH-CAM's screened stand-in single point with band energies (52 atoms, 18 k-points, bands at 4 k-points): 9.3 min on 32 vCPUs (AMD EPYC).", "Our DFT code, r²SCAN single point (52 atoms, 18 k-points): 45 s on 4 vCPUs (AMD EPYC).", "Our DFT code, r²SCAN single point (52 atoms, 50 k-points): 35 s on 16 vCPUs (AMD EPYC).", "Our DFT code, HSE06 single point with band energies (52 atoms, 18 k-points, bands at 4 k-points): 6.8 min on 32 vCPUs (AMD EPYC).", "Our DFT code, r²SCAN single point with band energies (52 atoms, 30 k-points, bands at 4 k-points): 36 s on 16 vCPUs (AMD EPYC).", "Our DFT code, r²SCAN DFPT Γ-point phonons, permittivity and Born charges with their ground state (52 atoms, 24 k-points, further k-points of its own for the field's response): 12 min on 16 vCPUs (AMD EPYC).", "pydefect, finite-size charge corrections, 57 runs: 2 to 7 s each on 4 vCPUs, summing to 4.0 min.", "Its runs, timed or not, include those on the perfect crystal, and the semilocal search for the defect's structures."]}}